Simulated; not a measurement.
{"formula": "Cr", "space_group": "Im-3m", "property": "dilute substitutional solute", "of": {"solute": "Mo"}, "method": {"name": "r²SCAN supercell, relaxed in a fixed cell and corrected for its strain", "program": "dft", "known_error": "In pure non-magnetic metals, plain r²SCAN missed 22 measured heats of solution by 0.13 eV on average and up to 0.5, 32 changes of volume by 0.6 Å³ and up to 3.8, with transition metals' the worst, and 18 bindings with a vacancy by 0.07 eV and up to 0.2, and all three heats at saturation were 0.3 to 0.7 eV too high; no magnet was checked in this functional."}, "notes": ["Those differ slightly, which adds to the error of any difference between the runs, and can by itself fail a check.", "One atom of Mo took the place of one of Cr in an antiferromagnetic supercell of 64 atoms that repeats every 10.3 Å, and the atoms were relaxed in the fixed cell.", "No site between the atoms was calculated. Each relaxation kept its starting symmetry, so a lower form with less would have been missed. Zero-point motion and the entropy of vibrations are left out.", "The remaining notes are on the crystal's structure and ground state.", "r²SCAN can give a metal moments that are too large, or that the real one lacks, and can choose the wrong order.", "r²SCAN's large moments on Cr made several metals' volumes over 5% too large in our tests."], "caution": "The crystal's structure or ground state is in some doubt; see the notes after the results.", "structure": {"cell": {"a": 2.961}, "sites": [["Cr", "2a", 0, 0, 0]], "relaxed_in": "r²SCAN", "starting_structure": "a measured one from the Crystallography Open Database"}, "values": {"replaces": "Cr", "heat_of_solution_from_its_element_eV": 0.49, "heat_of_solution_at_saturation_eV": 0.49, "change_of_volume_Å3_per_solute_atom": 3.0, "solute_moment_μB": 1.1}, "ground_state": {"method": "r²SCAN", "program": "dft", "energy_above_hull_meV_per_atom": 0, "magnetic_order": "antiferromagnetic"}, "notes_on_the_results": {"notes": ["Its heat of solution is 0.49 eV, counted from bcc Mo (space group Im-3m). None of the compounds of Mo that were calculated would form first, so the heat at saturation is the same. The higher that is, the less dissolves.", "Relaxing moves the nearest atoms: 14 Cr by 0.02 Å outwards on average. By the cell's stress and the host's bulk modulus, each atom of Mo would swell the crystal by 3.0 Å³, or 23% of a mean atom's volume. The Mo has a moment of 1.07 μB. A real solute's may fluctuate or be screened, which this calculation can't show, and its size and heat depend on it.", "The remaining notes are on the crystal's structure and ground state.", "Its volume ends 8% larger than in the measured structure from which it began, which is beyond the usual error.", "Learned potentials relaxed some other structures of this formula and put them higher, and DFT didn't calculate them, so one may still be lower."]}, "run_times": {"this_property": ["Choice of a supercell: 4 s on 16 vCPUs (AMD EPYC).", "r²SCAN single point, 3 runs (2 atoms, 6,912 k-points, spin-polarised): 6 to 7 s each on 4 vCPUs (AMD EPYC), summing to 19 s.", "r²SCAN single point, 2 runs (64 atoms, spin-polarised): 27 s (3×3×3 k-mesh) and 92 s (6×6×6 k-mesh) on 16 vCPUs (AMD EPYC).", "r²SCAN relaxation in a fixed cell, 2 runs (64 atoms, 3×3×3 k-mesh, spin-polarised): 33 s (3 steps) and 46 s (5 steps) on 16 vCPUs (AMD EPYC).", "r²SCAN single point (64 atoms, 3×3×3 k-mesh, spin-polarised): 79 s on 16 vCPUs (AMD EPYC).", "Together these used 76 vCPU-minutes.", "Its runs, timed or not, include those on the perfect crystal, but not any shared ones behind its elements' energies and its competing phases."]}}